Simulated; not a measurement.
{"formula": "ScCoAl", "space_group": "Pnma", "property": "electric field gradients and quadrupole couplings", "method": {"name": "r²SCAN", "program": "dft", "known_error": "In our tests on 74 crystals, none a known magnet or with a U, 83 quadrupole couplings lay typically 10% from the measured ones, but small ones can be far off, and in four salts with nearly degenerate d orbitals Fe's Mössbauer splittings were mostly 1.6 to 3 times too large."}, "notes": ["The gradients are for atoms at rest. Vzz is the tensor's principal value of largest size. A coupling is the size of eQVzz/h, for the isotope's tabulated quadrupole moment Q (Stone, IAEA, INDC(NDS)-0833, 2021).", "The gradients are those of the magnetic state, whose order, uneven filling of the orbitals or slight distortion can give a site a gradient or an asymmetry that the structure's symmetry forbids. Where it makes a site's atoms differ, the largest is given. An NQR line leaves out the hyperfine field of that order, which would split it.", "The remaining notes are on the crystal's structure and ground state.", "r²SCAN puts the magnetic metals Cr, Fe and Co too low in energy beside many of their compounds, so one that has been made can seem unstable, most of all where that element is among its competing phases.", "r²SCAN can give a metal moments that are too large, or that the real one lacks, and can choose the wrong order."], "caution": "Some of these results are doubtful; see the notes after them.", "values": {"sites": {"Sc": {"Vzz_1e21_V_per_m2": -2.11, "asymmetry": 0.95, "isotope": "45Sc", "quadrupole_coupling_size_MHz": 11.2, "highest_NQR_line_MHz": 2.17}, "Co": {"Vzz_1e21_V_per_m2": -2.18, "asymmetry": 0.57, "isotope": "59Co", "quadrupole_coupling_size_MHz": 22.2, "highest_NQR_line_MHz": 4.59}, "Al": {"Vzz_1e21_V_per_m2": 2.37, "asymmetry": 0.21, "Vzz_axis": "at 63° to its shortest bond (to Co)", "isotope": "27Al", "quadrupole_coupling_size_MHz": 8.42, "highest_NQR_line_MHz": 2.5}}}, "structure": {"cell": {"a": 6.912, "b": 4.337, "c": 6.41}, "sites": [["Sc", "4c", 0.0268, 0.25, 0.1901], ["Co", "4c", 0.3518, 0.25, 0.944], ["Al", "4c", 0.1927, 0.25, 0.6161]], "relaxed_in": "r²SCAN", "starting_structure": "a calculated one from the Open Quantum Materials Database"}, "ground_state": {"method": "r²SCAN", "program": "dft", "energy_above_hull_meV_per_atom": 55, "magnetic_order": "antiferromagnetic"}, "notes_on_the_results": {"notes": ["By Löwdin's projections, Al's p orbital along the axis of Vzz holds 0.85 electrons, and the two across it 0.91 each on average. These counts move charge from anions to cations, so they compare only between sites with like neighbours, and to about 0.03 electron. In our tests an imbalance of under 0.2 electron followed the gradient poorly.", "At Sc and Co, a coarser mesh of k-points may change the gradient by up to a quarter, or by 0.04 × 10²¹ V/m² where it is small.", "Where the asymmetry is near 1, Vzz's sign and axis say little.", "The remaining notes are on the crystal's structure and ground state.", "Another structure of this formula, one from the Materials Project in space group Amm2, lies 18 meV per atom below the crystal."]}, "run_times": {"this_property": ["r²SCAN single point with electric field gradients, 2 runs (12 atoms, spin-polarised): 75 s (480 k-points) and 2.7 min (980 k-points) on 16 vCPUs (Intel Xeon).", "r²SCAN single point (12 atoms, 480 k-points, spin-polarised): 1.7 min on 16 vCPUs (Intel Xeon).", "Together these used 90 vCPU-minutes."]}}